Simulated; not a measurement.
{"formula": "CsTlBr4", "space_group": "P2_12_12_1", "property": "effective masses", "method": {"name": "r²SCAN+rVV10 without spin–orbit coupling or phonons, as the bare bands' conductivity masses, averaged over each edge's carriers at 300 K", "program": "The DFT code and BoltzTraP2 26.3.1", "known_error": "We have no test on bands as narrow as its holes', whose masses depend strongly on the functional, and whose real carriers often hop as small polarons, while in our tests the electrons' masses of 12 semiconductors were 8% off HSE06's."}, "notes": ["A carrier's mass is the harmonic mean over directions.", "The distance to the next band is the least at one k-point, among the states within 0.1 eV of the edge.", "Spin–orbit coupling on its heavy atoms can change the masses markedly.", "Spin–orbit coupling splits a degenerate valence top, and can make the holes' density-of-states mass lighter.", "Values are capped at 50 mₑ. A heavier mass is only rough, and the interpolation's noise can make it far too light.", "Coordinates of k are in the reciprocal axes of the conventional cell.", "The remaining notes are on the crystal's structure and ground state.", "The gap of a halide in r²SCAN+rVV10 is typically 25 to 35% too narrow, by our tests."], "values": {"electron_mass_mₑ": 0.79, "electron_masses_by_direction_mₑ": {"along b": 0.62, "along a": 0.84, "along c": 0.99}, "electron_density_of_states_mass_mₑ": 0.73, "effective_density_of_conduction_states_at_300_K_per_cm3": 1.6e+19, "conduction_bottom_at": "Γ", "distance_to_the_next_conduction_band_eV": 0.05, "hole_mass_mₑ": 3.5, "hole_masses_by_direction_mₑ": {"along a": 1.3, "along b": 12, "along c": "over 50"}, "hole_density_of_states_mass_mₑ": 5.7, "effective_density_of_valence_states_at_300_K_per_cm3": 3.4e+20, "valence_top_at": "zone-boundary point k = (0, 0, 0.5)", "distance_to_the_next_valence_band_eV": 0.0}, "structure": {"cell": {"a": 6.71, "b": 7.519, "c": 17.479}, "sites": [["Cs", "4a", 0.0909, 0.0413, 0.3674], ["Tl", "4a", 0.0826, 0.033, 0.6308], ["Br", "4a", 0.042, 0.0371, 0.1575], ["Br", "4a", 0.0815, 0.3022, 0.9574], ["Br", "4a", 0.0808, 0.6046, 0.7382], ["Br", "4a", 0.0891, 0.3263, 0.5507]], "relaxed_in": "r²SCAN+rVV10", "starting_structure": "a calculated one from the Materials Project"}, "ground_state": {"method": "r²SCAN+rVV10", "program": "dft", "energy_above_hull_meV_per_atom": 4, "magnetic_order": "none"}, "notes_on_the_results": {"notes": ["The valence band comes within 0.02 eV of its top at Γ too.", "Holes, whose edge lies at the zone-boundary point k = (0, 0, 0.5): 1.32 mₑ along a, 11.8 along b and 76 along c, with a harmonic mean of 3.51. Their band comes within 0.02 eV of that edge at Γ, where the gap counts as direct. Their density-of-states mass, with all bands and valleys, is 5.71 mₑ. Two bands meet at the edge, to within 5 meV."]}, "run_times": {"this_property": ["r²SCAN+rVV10 single point with band energies, 6 runs (24 atoms, 12 k-points): from 18 s (bands at 18 k-points) to 2.4 min (bands at 320 k-points) on 16 vCPUs (AMD EPYC), summing to 7.7 min.", "r²SCAN+rVV10 single point with band energies (24 atoms, 12 k-points, bands at 1 k-point): 29 s on 4 vCPUs (AMD EPYC).", "BoltzTraP2, band interpolation and Boltzmann transport (24 atoms, 14 bands, 268 irreducible k-points): 9 s on 4 vCPUs (AMD EPYC).", "Together these used 2.1 vCPU-hours."]}}